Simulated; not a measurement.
{"formula": "Pt5Sn", "space_group": "C2/m", "property": "Mössbauer parameters", "of": {"nucleus": "119Sn"}, "method": {"name": "r²SCAN", "program": "dft", "known_error": "In our tests its isomer shifts missed 27 measured ones by 0.12 mm/s on average, and its splittings were typically a quarter off, and too large for tin(II)."}, "notes": ["The parameters are for atoms at rest. Velocities are for the γ ray of 23.87 keV. The splitting has the sign of eQVzz, for the excited level's tabulated quadrupole moment Q of −132 mb (Stone, IAEA, INDC(NDS)-0833, 2021).", "The isomer shift is against CaSnO₃ or SnO₂, from the density at the nucleus by a straight line that is fitted to the measured shifts of 27 sites. How well it ranks similar crystals hasn't been tested.", "Spin–orbit coupling is left out, which can move the gradients at and beside Pt and Sn. In our tests it moved some heavy elements' by next to nothing, and Bi's in Bi₂Se₃ by over half."], "caution": "The crystal's structure or ground state is in some doubt; see the notes after the results.", "structure": {"cell": {"a": 8.761, "b": 4.045, "c": 5.648, "beta": 106.79}, "sites": [["Pt", "2a", 0, 0, 0], ["Pt", "4i", 0.3343, 0, 0.1666], ["Pt", "4i", 0.3327, 0, 0.6711], ["Sn", "2c", 0, 0, 0.5]], "relaxed_in": "r²SCAN", "starting_structure": "a calculated one from the Open Quantum Materials Database"}, "values": {"sites": {"Sn": {"isomer_shift_mm_per_s": 1.15, "quadrupole_splitting_mm_per_s": 0.3, "Vzz_1e21_V_per_m2": -3.39, "asymmetry": 0.7, "Vzz_axis": "towards a neighbouring Pt"}}}, "ground_state": {"method": "r²SCAN", "program": "dft", "energy_above_hull_meV_per_atom": 36, "magnetic_order": "none"}, "notes_on_the_results": {"notes": ["By Löwdin's projections, Sn's valence shell holds 1.35 s and 2.69 p electrons, of which the p orbital along the axis of Vzz holds 0.93 electrons, and the two across it 0.88 each on average. These counts move charge from anions to cations, so they compare only between sites with like neighbours, and to about 0.03 electron. In our tests an imbalance of under 0.2 electron followed the gradient poorly. In a few test crystals an s electron was worth about +3.6 mm/s of shift, and a p electron −0.4.", "The remaining notes are on the crystal's structure and ground state.", "Another structure of this formula, one from Alexandria in space group Cmmm, lies 8 meV per atom below the crystal."]}, "run_times": {"this_property": ["r²SCAN single point with electric field gradients, 2 runs (6 atoms): 22 s (1,944 k-points) and 32 s (4,320 k-points) on 16 vCPUs.", "r²SCAN single point (6 atoms, 972 k-points): 58 s on 4 vCPUs (Intel Xeon).", "Together these used 18 vCPU-minutes."]}}